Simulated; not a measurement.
{"formula": "InGaS3", "space_group": "Cmc2_1", "property": "lattice thermal conductivity", "of": {"temperature_K": 300}, "method": {"name": "the phonons' Boltzmann equation with three-phonon, four-phonon and isotope scattering, and wave-like tunnelling between branches, on forces from r²SCAN+rVV10", "program": "The DFT code, phono3py 4.13 and FourPhonon 1.3, with our own scripts for the force constants", "known_error": "In our test of r²SCAN+rVV10 near 300 K on 14 crystals of layers or chains, and none of molecules, it was typically a factor of 1.4 from the measured value, and mostly too high."}, "notes": ["The crystal is taken as perfectly ordered, and any mixing of its elements on one kind of site, as in a solid solution, would usually lower the conductivity, and greatly if their masses differ widely.", "The conductivity is a mean over directions, for the perfect lattice as it is at 0 K, whether or not that survives to this temperature.", "The force constants were fitted to the forces in 142 randomly displaced supercells, with Born charges found by perturbation theory with r²SCAN.", "Across weak bonds the value is the least sure: in three layered crystals, other random supercells moved it by 11 to 24%, and the ratio of the best direction to the worst by up to 37%.", "The strongest bonds set the cubic forces' share, which says little of a loosely held atom.", "The carriers' medians are weighted by the heat that each mode carries, and that of the free path needn't be the product of the other two. These medians follow whichever modes still carry the heat, so more scattering can raise them.", "The carriers' speed along a direction is only its part that way, and the figures that name no direction are of the mean.", "Branches are counted from the lowest at each wavevector.", "The phonons' mesh has 918 wavevectors, and a listed mode's share of the heat is that of all its equivalent wavevectors together. The modes nearest Γ also stand for the longer waves that the mesh misses, so their shares, and those of the lowest frequencies, depend on the mesh.", "Tunnelling between branches is in the conductivity, and is left out of the shares of the heat and of the medians.", "The grains' walls are taken to scatter every phonon. The values by axis within one grain have the bulk crystal's tunnelling.", "An element's sites are numbered in the order in which the structure lists them.", "Wavevectors q are in the reciprocal axes of the conventional cell. After ≡ comes the shortest equivalent one.", "The remaining notes are on the crystal's structure and ground state.", "The gap in r²SCAN+rVV10 is typically 20 to 30% too narrow, by our tests."], "caution": "Some of these results are doubtful; see the notes after them.", "values": {"conductivity_W_per_m_K": 5.6, "conductivity_by_axis_W_per_m_K": {"a": 8.2, "b": 1.4, "c": 7.1}, "isotopically_pure_conductivity_W_per_m_K": 5.6, "conductivity_in_100_nm_grains_W_per_m_K": 2.8, "conductivity_by_axis_within_one_100_nm_grain_W_per_m_K": {"a": 4.6, "b": 0.58, "c": 3.2}, "frequency_below_which_heat_is_carried_in_100_nm_grains_cm-1": {"50%": 50, "90%": 122}, "percent_of_heat_by_the_lowest_three_branches_in_100_nm_grains": 64, "lattice_thermal_diffusivity_mm2_per_s": 3.3, "isochoric_heat_capacity_MJ_per_m3_K": 1.68, "heat_carriers": {"median_free_path_nm": 110, "median_speed_km_per_s": 2.4, "median_lifetime_ps": 38, "percent_of_heat_capacity_that_carries_half_the_heat": 0.52}, "heat_carriers_along_the_best_direction": {"median_speed_km_per_s": 2.0, "median_lifetime_ps": 28, "percent_of_heat_capacity_that_carries_half_the_heat": 0.52}, "heat_carriers_along_the_worst_direction": {"median_speed_km_per_s": 1.6, "median_lifetime_ps": 89, "percent_of_heat_capacity_that_carries_half_the_heat": 0.06}, "frequency_below_which_heat_is_carried_cm-1": {"50%": 33, "90%": 103}, "percent_of_heat_by_frequency_cm-1": {"0 to 20": 18, "20 to 40": 42, "40 to 60": 21, "60 to 80": 5, "80 to 100": 3, "100 to 120": 6, "120 to 140": 2, "over 140": 4}, "percent_of_heat_by_branch": {"1": 25, "2": 29, "3": 27, "4": 4, "5": 2, "6": 2, "7 to 30": 12}, "modes_that_carry_the_most_heat": [{"branch": 3, "at": "q = (0, 1/3, 1/9)", "equivalent_wavevectors": 4, "frequency_cm-1": 33, "speed_km_per_s": 5.0, "lifetime_ps": 74, "percent_of_heat": 4.6}, {"branch": 3, "at": "q = (0, 0, 1/9)", "equivalent_wavevectors": 2, "frequency_cm-1": 33, "speed_km_per_s": 5.2, "lifetime_ps": 91, "percent_of_heat": 3.7}, {"branch": 2, "at": "q = (1/17, 1/3, 1/9)", "equivalent_wavevectors": 8, "frequency_cm-1": 27, "speed_km_per_s": 3.0, "lifetime_ps": 89, "percent_of_heat": 3.4}, {"branch": 3, "at": "q = (1/17, 0, 0)", "equivalent_wavevectors": 2, "frequency_cm-1": 28, "speed_km_per_s": 5.0, "lifetime_ps": 86, "percent_of_heat": 2.7}, {"branch": 3, "at": "q = (1/17, 1/3, 1/9)", "equivalent_wavevectors": 8, "frequency_cm-1": 40, "speed_km_per_s": 4.2, "lifetime_ps": 34, "percent_of_heat": 2.6}, {"branch": 3, "at": "q = (1/17, 1/3, 0)", "equivalent_wavevectors": 4, "frequency_cm-1": 31, "speed_km_per_s": 4.4, "lifetime_ps": 57, "percent_of_heat": 2.6}, {"branch": 1, "at": "q = (1/17, 1/3, 0)", "equivalent_wavevectors": 4, "frequency_cm-1": 15, "speed_km_per_s": 2.6, "lifetime_ps": 150, "percent_of_heat": 2.5}, {"branch": 2, "at": "q = (1/17, 0, 1/9)", "equivalent_wavevectors": 4, "frequency_cm-1": 25, "speed_km_per_s": 3.1, "lifetime_ps": 92, "percent_of_heat": 2.2}], "heat_capacity_weighted_anharmonic_linewidth_percent_of_frequency": 2.0, "cubic_forces_at_classical_thermal_displacements_percent_of_harmonic": 18, "four_phonon_percent_of_heat_carrying_phonons_scattering": 5, "tunnelling_percent_of_conductivity": 2}, "structure": {"cell": {"a": 3.763, "b": 19.235, "c": 6.157}, "sites": [["In", "4a", 0, 0.1667, 0], ["Ga", "4a", 0, 0.3856, 0.0555], ["S", "4a", 0, 0.0646, 0.7064], ["S", "4a", 0, 0.2797, 0.2402], ["S", "4a", 0, 0.3969, 0.6948]], "relaxed_in": "r²SCAN+rVV10", "starting_structure": "a calculated one from the Materials Project"}, "ground_state": {"method": "r²SCAN+rVV10", "program": "dft", "energy_above_hull_meV_per_atom": 0, "magnetic_order": "none"}, "notes_on_the_results": {"notes": ["The conductivity would be 6% higher without four-phonon scattering, and 3% lower in the relaxation-time approximation.", "Our own correction for the longest sound waves, which phono3py's mesh samples poorly, gives 15% of the conductivity.", "Tunnelling isn't calculated again for the mean values without four-phonon scattering, with one isotope of each element and in grains, but is held at 0.10 W/(m K).", "By the fitted force constants, the lowest optical mode at Γ is 43 cm⁻¹, moving the atoms mostly along a, with 54% of its kinetic energy on In, 26% on S (12% on S3) and 21% on Ga; and the lowest mode of the waves that double the cell, at the zone-boundary point q = (1, 0, 0) ≡ (0, 1, 0), is 11 cm⁻¹, moving the atoms mostly along c, with 42% of its kinetic energy on In, 34% on S (12% on S2 and 11% on S3) and 24% on Ga. Under 40 cm⁻¹ the fit can be off by tens of cm⁻¹, and can hide a weak instability.", "In its harmonic spectrum, by frozen waves, a mode at Γ or on the zone's boundary is too soft, beside the calculation's noise, to be sure of its frequency or that it's real."]}, "run_times": {"this_property": ["Drawing of randomly displaced supercells: 1 s on 4 vCPUs (AMD EPYC).", "r²SCAN+rVV10 single point, 146 runs: from 6 s (40 atoms, 2×2×2 k-mesh) to 24 s (50 atoms, 24 k-points) on 16 vCPUs (AMD EPYC), summing to 27 min.", "r²SCAN DFPT permittivity and Born charges with their ground state (10 atoms, 60 k-points, further k-points of its own for the field's response): 32 s on 4 vCPUs (AMD EPYC 9R45).", "phono3py and FourPhonon, phonon Boltzmann transport with three-phonon scattering and randomly sampled four-phonon processes, after a fit of force constants to given forces (10 atoms, 918 three-phonon q-points): 4.8 min on 16 vCPUs (AMD EPYC).", "Together these used 8.6 vCPU-hours."]}}